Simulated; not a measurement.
{"formula": "Mg5Rh6Bi", "space_group": "Cmmm", "property": "orbital make-up of the electronic states", "method": {"name": "r²SCAN, with Löwdin's projections of the states", "program": "our DFT code", "known_error": "In our tests on 61 crystals, our DFT code and VASP agreed within 0.05 eV on a centre and 1 point on a share nine times in ten, but another choice of orbitals often changes a share by 10 to 60% of itself, and typically moves a centre by 0.1 eV, or by 0.3 for an early metal's d and 0.7 for a metal's p."}, "notes": ["Our DFT code projects the states on free atoms' orbitals, made orthogonal by Löwdin's method, and our own script averages over energy, so counts and shares are approximate.", "A shell's centre is the mean energy of the middle 80% of its filled states, over all its element's atoms, and its marks are the means around their 10% and 90% points. Its count includes its share of the bonds, so a formally empty shell has one too.", "Energies are from the Fermi level, and states are counted down to −12 eV, or −17 for Bi 6s and Bi 6p. A shell may have gaps between its marks, so its centre is a mean and needn't be a level. Weight in a distant band can pull a mark far out, and the centre too.", "Densities of states are of both spins, and are converged to about 5%, except beside narrow peaks and in dips. Those at the Fermi level are averaged over about 0.1 eV, so beside a steep edge they take in its tail.", "The rest of the states lies in shells that aren't named, such as most elements' outer s, or in no orbital, as between the atoms. Most metals' empty p shells aren't projected on, so their neighbours' counts and shares take in part of that weight.", "These states are calculated without spin–orbit coupling, which would split Bi 6p."], "structure": {"cell": {"a": 4.433, "b": 13.274, "c": 6.249}, "sites": [["Mg", "2a", 0, 0, 0], ["Mg", "4i", 0, 0.3335, 0], ["Mg", "4j", 0, 0.3277, 0.5], ["Rh", "4l", 0, 0.5, 0.2475], ["Rh", "8n", 0, 0.1666, 0.247], ["Bi", "2d", 0, 0, 0.5]], "relaxed_in": "r²SCAN", "starting_structure": "a calculated one from the Alexandria database"}, "values": {"filled_shells": {"Rh 4d": {"electrons_per_atom": 8.8, "centre_eV": -2.0, "lower_mark_eV": -3.6, "upper_mark_eV": -0.8}, "Bi 6s": {"electrons_per_atom": 1.6, "centre_eV": -12.1, "lower_mark_eV": -12.5, "upper_mark_eV": -7.0}, "Bi 6p": {"electrons_per_atom": 3.4, "centre_eV": -4.51, "lower_mark_eV": -6.1, "upper_mark_eV": -1.2}}, "states_at_the_fermi_level_per_eV_per_atom": 0.34, "mean_states_per_eV_per_atom_in_ranges_from_the_fermi_level": {"−1.5 to 0 eV": 1.26, "−0.3 to 0 eV": 0.38, "0 to 0.3 eV": 0.3, "0 to 1.5 eV": 0.3}, "shares_at_the_fermi_level_percent": {"Rh 4d": 67, "Bi 6p": 6, "Bi 6s": 1, "the rest": 26}, "states_at_the_fermi_level_per_eV_per_atom_of_its_element": {"Rh 4d": 0.46, "Bi 6s": 0.046, "Bi 6p": 0.24}}, "ground_state": {"method": "r²SCAN", "program": "our DFT code", "energy_above_hull_meV_per_atom": 0, "magnetic_order": "none"}, "notes_on_the_results": {"notes": ["Within 1.5 eV of the Fermi level the density of states, per eV and atom and averaged over about 0.1 eV, is highest (2.34) at −1.25 eV. It stays above half of that from −2.08 to −0.68 eV, which reaches beyond those 1.5 eV. Within 1.5 eV of the Fermi level it is lowest (0.15) at +0.55 eV."]}, "run_times": {"this_property": ["Our DFT code, r²SCAN single point with density of states (12 atoms, 486 k-points, 2,816-point k-mesh for the density of states): 42 s on 16 vCPUs (AMD EPYC)."]}}